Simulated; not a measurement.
{"formula": "PdBi3", "space_group": "Im-3", "property": "optical response and colour of a metal", "method": {"name": "r²SCAN+rVV10", "program": "dft", "known_error": "In our tests on 21 metals, its reflectance near 633 nm missed the measured one by 4 percentage points in the median, but by 19 to 28 in copper, TiN and AuAl₂, and in an earlier test by 38 in VN."}, "notes": ["The spectrum is that of independent particles, without local fields or spin–orbit coupling. The free electrons' damping isn't calculated, but taken as 0.1 eV. The transitions between bands are smeared by 0.1 eV, and their lifetimes, which would smooth peaks and dips, are left out.", "A reflectance is a flat surface's at normal incidence, and the colour is that of its mirror reflection in daylight. They and ε are means over polarisations. The film is free-standing and has that mean ε, and the sunlight is AM1.5G. The sphere is far smaller than the wavelength, and a value for a range is a mean over photon energy.", "The lowest plasmon is taken as the first energy at which ε₁ rises through zero with an ε₂ under 2, or under 5 if that zero is sharp. The strongest peak of energy loss can lie far higher. Over 8 eV ε₁ often grazes zero, so the plasmon can be many eV wide, and another zero could have counted. Its energy hasn't been tested against measurement."], "caution": "The crystal's structure or ground state is in some doubt; see the notes after the results.", "structure": {"cell": {"a": 9.83}, "sites": [["Pd", "8c", 0.25, 0.25, 0.25], ["Bi", "24g", 0, 0.1574, 0.3397]], "relaxed_in": "r²SCAN+rVV10", "starting_structure": "a calculated one, made by putting other elements into a structure from the Materials Project or the Crystallography Open Database and relaxing it with the learned potential PET-OMat"}, "values": {"unscreened_plasma_energy_of_free_electrons_eV": 3.61, "lowest_plasmon_eV": 13.06, "interband_onset_eV": null, "reflectance_percent": {"450 nm": 55, "550 nm": 61, "633 nm": 64, "650 nm": 65}, "permittivity_at_633_nm": {"ε1": -9.5, "ε2": 21}, "interband_ε2": {"0.5 eV": 85, "0.75 eV": 65, "1 eV": 48, "1.25 eV": 38, "1.5 eV": 34, "2 eV": 20, "3 eV": 14, "5 eV": 4.8}, "plasmonic_quality_−ε1/ε2_at_633_nm": 0.45, "colour_CIELAB": {"L*": 83, "a*": 1, "b*": 6, "C*": 6}, "sunlight_absorbed_by_an_opaque_piece_percent": 35, "daylight_through_a_10_nm_film_percent": 23, "absorption_of_a_small_sphere_in_water_um2_per_um3": {"400 to 700 nm": 16, "700 to 1350 nm": 3.9}, "mean_interband_ε2_from_800_to_2500_nm": 52}, "ground_state": {"method": "r²SCAN+rVV10", "program": "dft", "energy_above_hull_meV_per_atom": 38, "magnetic_order": "none"}, "notes_on_the_results": {"notes": ["With the transitions between bands, the lowest plasmon lies at 13.06 eV, where the mean ε₁ rises through zero and ε₂, with the free electrons' part, is 0.93.", "The mean ε₂ of the transitions between bands is already over 1 at 0.3 eV, the lowest energy that is looked at, so no onset is given. A clear window, in which it stays under 1 just above the plasmon, is looked for only where the plasmon lies under 5 eV.", "The absorption of a small sphere of it in water has no strong, clear peak between 0.5 and 5 eV, but rises to 112 μm² per μm³ by 5 eV. The sphere's plasmon needs ε₁ near −3.5 and a small ε₂.", "The remaining notes are on the crystal's structure and ground state.", "Learned potentials relaxed some other structures of this formula and put them higher, and DFT didn't calculate them, so one may still be lower."]}, "run_times": {"this_property": ["r²SCAN+rVV10 single point with independent-particle optics (16 atoms, 5×5×5 k-mesh, 276 bands, k·p interpolation between the k-points): 2.5 min on 4 vCPUs (AMD EPYC)."]}}